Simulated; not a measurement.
{"subject": "A step of wet etching: the Si–C bond of SiF₃–CH₃, attacked in water by HF, with 3 further water molecules", "context": "The cluster is a free molecule that stands for one site of a low-k organosilicate, with no lattice to hold it. The etchant is met in dilute HF. Clusters and etchants are crossed systematically, so this needn't be a workable etch, and one step's rate isn't a film's etch rate.", "cluster_smiles": "F[Si:1](F)(F)[CH3:2]", "etchant_smiles": "[FH:3]", "numbered_atoms": "1 is the centre, 2 leaves it, and 3 or an atom like it attacks. Protons on N, O, S and halogens are free to move, so the names are of the starting forms.", "total_charge": 0, "method": {"search": "A learned potential (OrbMol-v2), with a correction for the solvent that we fitted to DFT, searched at random for the complexes, intermediates and saddles, with protons passing directly or by way of the other molecules. It kept only paths on which the named etchant breaks the named bond, though a water may bind the centre too, and which leave the cluster's other bonds whole. So an attack by another of the molecules, on another bond or on a capping group may be faster. Most of that search ran on a quicker network that we taught to copy the potential, which then refined the lowest. All structures are closed shells, so no path by way of radicals, or of the solid's own electrons and holes, was searched.", "structures_and_vibrations": "B3LYP-D4 in PySCF, in a C-PCM continuum of water with SMD's radii (but at least 2 Å for metals), then converged the lowest candidates, followed each saddle downhill to both its ends by relaxations in short steps, and gave the vibrations, by differences of its forces. Its basis is def2-SVP on H to F, and def2-TZVP on heavier atoms without the main groups' f functions, with diffuse functions on N, chalcogens and halogens. Every structure, vibration and energy here is from DFT or beyond. ", "energies": "Final energies are single points by PySCF, in the def2-TZVPD basis with density fitting, in SMD's continuum of water at 25 °C, with SMD18's radii for Br and I and at least 2 Å for each metal. Elements past Kr have def2's scalar-relativistic core potentials, and there is no other relativity, no spin–orbit coupling and no counterpoise correction. The second continuum is C-PCM, with 1.2 times the van der Waals radii (1.32 Å for H, and at least 2.4 Å for metals) and no surface tensions. The values in a vacuum are on the same structures. There most ions with two or more negative charges don't bind their last electrons, which only the basis holds in. CCSD(T) is a composite estimate of its basis limit in a vacuum, with ωB97M-V's solvation energy added: Hartree–Fock in quadruple zeta, MP2's correlation extrapolated from triple and quadruple zeta (both by PySCF), and Psi4's DLPNO-CCSD(T) less its local MP2 in triple zeta, with its normal cut-offs, but for a tight one on pairs and looser ones on triples. The bases are jun-cc-pV(n+d)Z for H, B to F and Al to Cl, cc-pwCVnZ for the d block, and aug-cc-pwCVnZ less its highest diffuse shell for the heavier p block, with core potentials from Cu on. The d block's outer cores and the heavier p block's d shells are correlated, and other cores are frozen. On 14 small reactions of ours, the local approximation was 0.014 eV (0.6% of their mean size) from canonical CCSD(T) on average, and at most 0.04 eV (3%), and bound every complex a little too weakly.", "charges_and_bond_orders": "Charges, Wiberg's bond orders (both in intrinsic atomic orbitals) and frontier levels are ωB97M-V's in SMD. Atoms are numbered by their lines in that point's own structure, and angles are in degrees.", "free_energies": "A free energy adds to each method's energy the zero-point and thermal terms of a rigid rotor and harmonic oscillator, with Grimme's free-rotor entropy for soft modes, at 1 mol/L. Each state is the lowest arrangement that was found for it, with no symmetry number or entropy of conformers, so values are for one bond. Changes of conformer and of hydrogen bonds, the moves of protons away from an intermediate's centre or within the reactants' and products' complexes, and a metal's uptake of water are all taken to be fast.", "barriers_and_rates": "The barrier is the largest rise in free energy along the path, from the separate reactants, their complex, or any intermediate that is reached before that rise's top. B3LYP-D4, with estimated thermal terms, judges which minima off the path are so reached. But where such a minimum seemed deep enough to raise the barrier, and its way in lay within about 30 kJ/mol of that top, ωB97M-V at 25 °C settles it for all methods. Every method's barrier is along the path that is lowest by ωB97M-V, which needn't be its own lowest. Rates are Eyring's, with no tunnelling or recrossing. The continuum is that of pure water at 25 °C at every temperature, which is a rough stand-in for a hot or concentrated bath, and its own entropy is counted in the energy. Bringing molecules together costs a gas's entropy here, so a barrier from the separate reactants probably grows too fast with temperature, by roughly 15 kJ/mol in 100 K, and these rates give no reliable activation energy."}, "known_errors": "These calculations missed their check against measurements, in every method. On 31 measured rates of molecules in water, ωB97M-V's barriers are 13 kJ/mol (17%) off on average, which is over a hundredfold in rate. It orders 49 of 53 clearly different pairs of molecules' rates rightly, but its differences are about as far off as the measured ones are large. Against 19 etch rates of Si, Ge and their compounds, each taken as one site's barrier, it's 27 kJ/mol (30%) off, and orders only 16 of 21 clear pairs rightly, so it doesn't predict selectivities. Its 22 activation energies are 30 kJ/mol (51%) too low on average. No molecule tested an oxidation, fluoride's attack on Si, or any bond of Si or Ge but Si–O, and nothing tested HfO₂, ZrO₂, a low-k film or any III–V compound but AlN. In our own tests, three new searches in place of the one, with an earlier and less thorough way of following them up, moved 102 barriers by 4 kJ/mol (6%) on average, 13 of them by over 10, and by at most 26. Converging and vibrating the structures again in a triple-zeta basis on every atom moved 21 smaller cases' barriers by 1.2 kJ/mol (1.4%) on average, and by at most 4. The forces leave out the grid's response. Adding it, on a finer grid, moved 34 structures' free energies by 0.3 kJ/mol on average (0.4% of a typical barrier), and by at most 3.", "separate_reactants": {"about": "The zero of every level is the cluster alone at 1 mol/L, and the etchant together with its waters at 1 mol/L, each in the continuum.", "cluster": {"centre": "Si2", "centre's_charge": 2.04, "centre's_neighbours": [{"atoms": "Si2–C1", "group": "CH₃, which leaves", "length_ang": 1.815, "bond_order": 0.85, "charge": -0.97}, {"atoms": "Si2–F3", "group": "F", "length_ang": 1.599, "bond_order": 0.65, "charge": -0.57, "hydrogen_bonds_accepted": 0, "angle_from_the_leaving_atom": 113}, {"atoms": "Si2–F4", "group": "F", "length_ang": 1.599, "bond_order": 0.65, "charge": -0.57, "hydrogen_bonds_accepted": 0, "angle_from_the_leaving_atom": 113}, {"atoms": "Si2–F5", "group": "F", "length_ang": 1.599, "bond_order": 0.65, "charge": -0.57, "hydrogen_bonds_accepted": 0, "angle_from_the_leaving_atom": 113}], "highest_filled_eV": -12.514, "lowest_empty_eV": 0.85}, "etchant_with_its_waters": {"molecules": "HF + 3 H₂O", "highest_filled_eV": -11.694}}, "mechanism": "associative: the centre takes a new group, and the bond breaks afterwards", "lowest_path_found": [{"point": "the reactants' complex", "molecules": "SiCH₃F₃ + HF + 3 H₂O", "free_energy_at_25_C_kJ_per_mol": {"ωB97M-V": 31.4, "PBE0-D3(BJ)": 32.3, "r²SCAN-D4": 29.7, "LC-ωPBE-D3(BJ)": 32.7, "CCSD(T)": 33.2, "ωB97M-V in C-PCM": 36.8}, "energy_without_thermal_terms_by_ωB97M-V_kJ_per_mol": -14.4, "centre": "Si2", "centre's_charge": 2.02, "centre's_neighbours": [{"atoms": "Si2–C5", "group": "CH₃, which leaves", "length_ang": 1.816, "bond_order": 0.85, "charge": -0.96}, {"atoms": "Si2–F1", "group": "F", "length_ang": 1.603, "bond_order": 0.65, "charge": -0.58, "hydrogen_bonds_accepted": 0, "angle_from_the_leaving_atom": 112}, {"atoms": "Si2–F3", "group": "F", "length_ang": 1.598, "bond_order": 0.65, "charge": -0.57, "hydrogen_bonds_accepted": 0, "angle_from_the_leaving_atom": 114}, {"atoms": "Si2–F4", "group": "F", "length_ang": 1.597, "bond_order": 0.65, "charge": -0.57, "hydrogen_bonds_accepted": 0, "angle_from_the_leaving_atom": 115}]}, {"point": "saddle 1", "what": "Between the two ends of its descents, Si2–F6 forms, H13 moves from F6 to O9 and H18 moves from O9 to O8.", "unstable_mode_per_cm": "162i", "that_mode_mostly_changes": ["Si2–F6", "F6–H13"], "free_energy_at_25_C_kJ_per_mol": {"ωB97M-V": 43.9, "PBE0-D3(BJ)": 47.1, "r²SCAN-D4": 37.7, "LC-ωPBE-D3(BJ)": 47.1, "CCSD(T)": 53.7, "ωB97M-V in C-PCM": 53.4}, "energy_without_thermal_terms_by_ωB97M-V_kJ_per_mol": -5.5, "centre": "Si2", "centre's_charge": 1.98, "centre's_neighbours": [{"atoms": "Si2–C5", "group": "CH₃, which leaves", "length_ang": 1.833, "bond_order": 0.84, "charge": -0.94}, {"atoms": "Si2–F1", "group": "F", "length_ang": 1.609, "bond_order": 0.64, "charge": -0.58, "hydrogen_bonds_accepted": 0, "angle_from_the_leaving_atom": 120}, {"atoms": "Si2–F3", "group": "F", "length_ang": 1.609, "bond_order": 0.64, "charge": -0.58, "hydrogen_bonds_accepted": 0, "angle_from_the_leaving_atom": 120}, {"atoms": "Si2–F4", "group": "F", "length_ang": 1.635, "bond_order": 0.6, "charge": -0.61, "hydrogen_bonds_accepted": 0, "angle_from_the_leaving_atom": 105}, {"atoms": "Si2–F6", "group": "F", "length_ang": 2.31, "bond_order": 0.17, "charge": -0.6, "hydrogen_bonds_accepted": 2, "angle_from_the_leaving_atom": 81}], "other_changing_bonds": [{"atoms": "F6–H13", "length_ang": 1.256, "bond_order": 0.31}, {"atoms": "O8–H18", "length_ang": 1.53, "bond_order": 0.19}, {"atoms": "O9–H13", "length_ang": 1.114, "bond_order": 0.52}, {"atoms": "O9–H18", "length_ang": 1.032, "bond_order": 0.64}]}, {"point": "intermediate 1", "what": "an adduct", "molecules": "SiCH₃F₄⁻ + H₃O⁺ + 2 H₂O", "free_energy_at_25_C_kJ_per_mol": {"ωB97M-V": 26.1, "PBE0-D3(BJ)": 30.4, "r²SCAN-D4": 23.0, "LC-ωPBE-D3(BJ)": 29.9, "CCSD(T)": 33.2, "ωB97M-V in C-PCM": 39.8}, "energy_without_thermal_terms_by_ωB97M-V_kJ_per_mol": -31.2, "centre": "Si2", "centre's_charge": 1.95, "centre's_neighbours": [{"atoms": "Si2–C5", "group": "CH₃, which leaves", "length_ang": 1.856, "bond_order": 0.8, "charge": -0.94}, {"atoms": "Si2–F1", "group": "F", "length_ang": 1.655, "bond_order": 0.58, "charge": -0.59, "hydrogen_bonds_accepted": 1, "angle_from_the_leaving_atom": 122}, {"atoms": "Si2–F3", "group": "F", "length_ang": 1.695, "bond_order": 0.52, "charge": -0.65, "hydrogen_bonds_accepted": 0, "angle_from_the_leaving_atom": 97}, {"atoms": "Si2–F4", "group": "F", "length_ang": 1.655, "bond_order": 0.58, "charge": -0.59, "hydrogen_bonds_accepted": 1, "angle_from_the_leaving_atom": 122}, {"atoms": "Si2–F6", "group": "F", "length_ang": 1.771, "bond_order": 0.44, "charge": -0.61, "hydrogen_bonds_accepted": 1, "angle_from_the_leaving_atom": 91}]}, {"point": "saddle 2", "what": "Between the two ends of its descents, Si2–O7 forms, Si2–C5 breaks, H13 moves from O9 to O7 and H15 moves from O7 to C5.", "unstable_mode_per_cm": "1007i", "that_mode_mostly_changes": ["O7–H15", "C5–H15"], "free_energy_at_25_C_kJ_per_mol": {"ωB97M-V": 141.5, "PBE0-D3(BJ)": 139.0, "r²SCAN-D4": 124.7, "LC-ωPBE-D3(BJ)": 141.8, "CCSD(T)": 150.3, "ωB97M-V in C-PCM": 149.0}, "energy_without_thermal_terms_by_ωB97M-V_kJ_per_mol": 93.7, "centre": "Si2", "centre's_charge": 2.04, "centre's_neighbours": [{"atoms": "Si2–C5", "group": "CH₄, which leaves", "length_ang": 2.028, "bond_order": 0.44, "charge": -0.86}, {"atoms": "Si2–F1", "group": "F", "length_ang": 1.657, "bond_order": 0.56, "charge": -0.62, "hydrogen_bonds_accepted": 0, "angle_from_the_leaving_atom": 87}, {"atoms": "Si2–F3", "group": "F", "length_ang": 1.622, "bond_order": 0.62, "charge": -0.59, "hydrogen_bonds_accepted": 0, "angle_from_the_leaving_atom": 116}, {"atoms": "Si2–F4", "group": "F", "length_ang": 1.622, "bond_order": 0.62, "charge": -0.58, "hydrogen_bonds_accepted": 0, "angle_from_the_leaving_atom": 130}, {"atoms": "Si2–F6", "group": "F", "length_ang": 1.678, "bond_order": 0.53, "charge": -0.6, "hydrogen_bonds_accepted": 1, "angle_from_the_leaving_atom": 85}, {"atoms": "Si2–O7", "group": "OH₂", "length_ang": 3.032, "bond_order": 0, "charge": -0.71, "hydrogen_bonds_accepted": 1, "angle_from_the_leaving_atom": 59}], "other_changing_bonds": [{"atoms": "C5–H15", "length_ang": 1.291, "bond_order": 0.51}, {"atoms": "O7–H15", "length_ang": 1.383, "bond_order": 0.27}]}, {"point": "the products' complex", "molecules": "SiH₂OF₄ + CH₄ + 2 H₂O", "free_energy_at_25_C_kJ_per_mol": {"ωB97M-V": -75.7, "PBE0-D3(BJ)": -64.6, "r²SCAN-D4": -78.8, "LC-ωPBE-D3(BJ)": -70.9, "CCSD(T)": -77.7, "ωB97M-V in C-PCM": -72.4}, "energy_without_thermal_terms_by_ωB97M-V_kJ_per_mol": -118.8, "centre": "Si2", "centre's_charge": 2.09, "centre's_neighbours": [{"atoms": "Si2–C5", "group": "CH₄, which leaves", "length_ang": 3.977, "bond_order": 0, "charge": -0.67}, {"atoms": "Si2–F1", "group": "F", "length_ang": 1.62, "bond_order": 0.61, "charge": -0.59, "hydrogen_bonds_accepted": 0}, {"atoms": "Si2–F3", "group": "F", "length_ang": 1.62, "bond_order": 0.61, "charge": -0.59, "hydrogen_bonds_accepted": 0}, {"atoms": "Si2–F4", "group": "F", "length_ang": 1.62, "bond_order": 0.61, "charge": -0.59, "hydrogen_bonds_accepted": 0}, {"atoms": "Si2–F6", "group": "F", "length_ang": 1.657, "bond_order": 0.57, "charge": -0.62, "hydrogen_bonds_accepted": 0}, {"atoms": "Si2–O9", "group": "OH₂", "length_ang": 1.821, "bond_order": 0.47, "charge": -0.73, "hydrogen_bonds_accepted": 0}], "imaginary_modes_counted_as_real_per_cm": ["32i"]}], "barrier": {"at_25_C_kJ_per_mol": {"ωB97M-V": 141.5, "PBE0-D3(BJ)": 139.0, "r²SCAN-D4": 124.7, "LC-ωPBE-D3(BJ)": 141.8, "CCSD(T)": 150.3, "ωB97M-V in C-PCM": 149.0}, "range_over_the_methods_kJ_per_mol": 25.6, "that_range_as_percent_of_ωB97M-V's_barrier": 18, "by_ωB97M-V_it_runs": "from the separate reactants to saddle 2", "its_parts_by_ωB97M-V_kJ_per_mol": {"energy_in_a_vacuum": 119.3, "the_continuum": -25.6, "zero_point_energy": -1.0, "thermal_enthalpy": 0.1, "minus_T_times_entropy": 48.7}, "the_same_rise_by_the_structures'_B3LYP-D4_kJ_per_mol": 154.4}, "rates": [{"celsius": 25, "barrier_by_ωB97M-V_kJ_per_mol": 141.5, "log10_of_the_rate_per_second_with_1_mol_per_L_of_etchant": {"ωB97M-V": -12.0, "PBE0-D3(BJ)": -11.6, "r²SCAN-D4": -9.0, "LC-ωPBE-D3(BJ)": -12.0, "CCSD(T)": -13.5, "ωB97M-V in C-PCM": -13.3}, "log10_of_the_dilute_rate_constant_from_the_separate_reactants_by_ωB97M-V_L_per_mol_s": -12.0}, {"celsius": 80, "barrier_by_ωB97M-V_kJ_per_mol": 151.1, "log10_of_the_rate_per_second_with_1_mol_per_L_of_etchant": {"ωB97M-V": -9.5, "PBE0-D3(BJ)": -9.1, "r²SCAN-D4": -7.0, "LC-ωPBE-D3(BJ)": -9.5, "CCSD(T)": -10.8, "ωB97M-V in C-PCM": -10.6}}], "other_minima": [{"point": "intermediate 2", "what": "an adduct", "molecules": "SiCH₅OF₃ + HF + 2 H₂O", "free_energy_at_25_C_kJ_per_mol": {"ωB97M-V": 40.8, "PBE0-D3(BJ)": 44.2, "r²SCAN-D4": 40.7, "LC-ωPBE-D3(BJ)": 42.1, "CCSD(T)": 45.9, "ωB97M-V in C-PCM": 46.3}, "energy_without_thermal_terms_by_ωB97M-V_kJ_per_mol": -14.4, "centre": "Si2", "centre's_charge": 1.95, "centre's_neighbours": [{"atoms": "Si2–C5", "group": "CH₃, which leaves", "length_ang": 1.849, "bond_order": 0.81, "charge": -0.94}, {"atoms": "Si2–F1", "group": "F", "length_ang": 1.629, "bond_order": 0.61, "charge": -0.59, "hydrogen_bonds_accepted": 0, "angle_from_the_leaving_atom": 120}, {"atoms": "Si2–F3", "group": "F", "length_ang": 1.629, "bond_order": 0.61, "charge": -0.59, "hydrogen_bonds_accepted": 0, "angle_from_the_leaving_atom": 120}, {"atoms": "Si2–F4", "group": "F", "length_ang": 1.671, "bond_order": 0.56, "charge": -0.63, "hydrogen_bonds_accepted": 0, "angle_from_the_leaving_atom": 100}, {"atoms": "Si2–O8", "group": "OH₂", "length_ang": 2.005, "bond_order": 0.33, "charge": -0.71, "hydrogen_bonds_accepted": 0, "angle_from_the_leaving_atom": 90}]}], "net_reaction": {"about": "That bond's reaction with the neutral reagent, between separate molecules in the continuum with no explicit water, each at 1 mol/L but for water, which is pure. Against eight measured equilibria, ωB97M-V's net reactions are 28 kJ/mol (109%) too favourable for the four in which HF replaces a borate's OH, and 6 (47%) off on average for the rest. Against the NBS tables (Wagman et al., J. Phys. Chem. Ref. Data 11, Suppl. 2, 1982), ωB97M-V in SMD hydrates a lone HF 14 kJ/mol (43%) too weakly, and a water 4 kJ/mol (16%) too strongly, which by itself makes the side with HF too high.", "smiles": "C[Si](F)(F)F + F >> C + F[Si](F)(F)F", "free_energy_at_25_C_kJ_per_mol": {"ωB97M-V": -93.1, "PBE0-D3(BJ)": -87.0, "r²SCAN-D4": -101.4, "LC-ωPBE-D3(BJ)": -85.7, "CCSD(T)": -99.3, "ωB97M-V in C-PCM": -100.1}, "energy_without_thermal_terms_by_ωB97M-V_kJ_per_mol": -92.0}, "other_saddles_or_held_points": {"about": "These are the structures' own B3LYP-D4 energies, with no thermal terms, above the reactants' complex. None is on the paths above.", "list": [{"between": ["intermediate 1", "an adduct"], "is_a_saddle": true, "energy_kJ_per_mol": 30.5, "changing_bonds_ang": ["Si–O 2.58"]}, {"between": ["intermediate 2", "an adduct"], "is_a_saddle": true, "energy_kJ_per_mol": 38.1, "changing_bonds_ang": ["Si–F 2.21", "F–H 1.09", "O–H 1.27"]}, {"between": ["the products' complex", "an adduct"], "is_a_saddle": true, "energy_kJ_per_mol": 137.5, "changing_bonds_ang": ["Si–C 2.10", "C–H 1.37", "O–H 1.26"]}]}, "starts_in_the_search": 8377, "series": ["Si–CH₃, with OH or F on the centre, in which what changes is the number of F groups on the centre", "SiF₃ bound to an organic group, in which what changes is the group that leaves", "SiF₃ bound to a bridging C, in which what changes is the group that leaves", "SiF₃–CH₃ with each etchant"], "structures_ang": {"the separate cluster": ["C -0.373 -0.771 -0.523", "Si 0.302 0.623 0.422", "F 0.434 0.323 1.987", "F 1.766 1.061 -0.048", "F -0.587 1.948 0.321", "H 0.281 -1.651 -0.417", "H -0.444 -0.506 -1.590", "H -1.378 -1.027 -0.152"], "the reactants' complex": ["F -1.473 3.332 -0.183", "Si -0.492 2.079 -0.371", "F -0.128 2.090 -1.928", "F -1.428 0.804 -0.143", "C 0.947 2.174 0.732", "F -1.378 -2.418 1.329", "O 1.023 -0.807 -1.106", "O 0.767 -1.320 1.503", "O -1.272 -2.293 -1.469", "H 1.653 1.361 0.517", "H 1.456 3.141 0.593", "H 0.618 2.096 1.781", "H -0.482 -1.939 1.444", "H 0.224 -1.329 -1.366", "H 1.769 -1.245 -1.543", "H 0.716 -0.486 1.997", "H 0.967 -1.068 0.556", "H -2.017 -1.787 -1.829", "H -1.470 -2.385 -0.514"], "saddle 1": ["F -1.400 -2.351 0.146", "Si -1.925 -0.835 0.026", "F -1.286 0.077 1.188", "F -3.399 -1.056 0.699", "C -2.274 -0.106 -1.619", "F 0.246 -0.614 -0.731", "O 1.033 1.968 -0.444", "O 2.641 1.022 1.539", "O 1.900 -1.311 0.815", "H -1.773 0.868 -1.718", "H -3.357 0.029 -1.757", "H -1.890 -0.764 -2.413", "H 1.103 -1.029 0.088", "H 0.655 1.077 -0.622", "H 0.286 2.502 -0.135", "H 2.112 1.508 0.852", "H 3.570 1.222 1.346", "H 2.265 -0.417 1.180", "H 1.492 -1.789 1.558"], "intermediate 1": ["F 1.229 0.934 0.764", "Si 1.266 0.289 -0.760", "F 2.838 -0.271 -0.462", "F 0.755 -1.280 -0.883", "C 1.686 1.310 -2.252", "F -0.440 0.748 -0.887", "O -0.692 0.605 2.830", "O -1.341 -2.611 0.493", "O -2.086 -0.194 0.848", "H 1.111 0.948 -3.121", "H 2.755 1.284 -2.500", "H 1.383 2.356 -2.085", "H -1.931 -3.151 -0.058", "H 0.095 0.868 2.315", "H -1.006 1.418 3.257", "H -1.616 0.121 1.711", "H -0.570 -2.408 -0.073", "H -1.553 0.235 0.113", "H -1.884 -1.201 0.748"], "saddle 2": ["F -0.235 -0.916 2.783", "Si -0.970 -0.849 1.299", "F -2.350 -1.494 1.856", "F 0.041 -1.948 0.666", "C -0.799 1.168 1.428", "F -1.648 -0.554 -0.207", "O 1.618 0.544 0.552", "O -0.538 -0.792 -2.757", "O 1.780 0.470 -2.070", "H -1.797 0.938 1.867", "H -0.290 1.685 2.254", "H -1.026 1.819 0.575", "H 1.694 0.531 -0.456", "H 2.104 1.329 0.854", "H 0.309 0.688 0.975", "H -0.986 -0.805 -1.889", "H -0.421 -1.725 -2.992", "H 0.978 -0.024 -2.383", "H 2.537 -0.064 -2.354"], "the products' complex": ["F -1.497 -2.090 -1.581", "Si -0.350 -0.985 -1.283", "F -0.412 0.530 -1.854", "F 0.806 -1.391 -0.223", "C 2.600 1.586 -0.571", "F 0.554 -1.489 -2.578", "O -2.195 -2.137 1.829", "O -0.572 1.707 1.347", "O -1.401 -0.396 0.082", "H 2.376 1.006 0.337", "H 2.651 0.905 -1.433", "H 3.563 2.101 -0.448", "H -1.104 2.493 1.145", "H -1.474 -2.726 2.105", "H -1.710 -1.083 0.765", "H 0.326 1.932 1.054", "H -2.875 -2.728 1.468", "H 1.806 2.328 -0.740", "H -1.092 0.436 0.578"], "intermediate 2": ["F 0.984 -2.367 1.690", "Si 1.501 -1.500 0.412", "F 1.451 -2.216 -1.051", "F 3.091 -1.949 0.658", "C 1.674 0.337 0.545", "F -1.846 0.217 1.859", "O -1.036 0.391 -1.937", "O -0.466 -1.298 0.085", "O -1.966 1.912 0.147", "H 1.323 0.818 -0.381", "H 2.715 0.638 0.730", "H 1.043 0.714 1.365", "H -1.899 0.971 1.164", "H -0.253 0.703 -2.420", "H -1.679 0.138 -2.620", "H -0.967 -0.876 0.821", "H -0.685 -0.757 -0.721", "H -1.620 1.468 -0.668", "H -1.366 2.655 0.321"]}, "run_times": ["search by a learned potential (OrbMol-v2) plus a model of solvation, 3 runs (11 to 19 atoms): 125 to 1,337 s each on 16 vCPUs (AMD EPYC).", "convergence of saddles, with the descents to their ends, by B3LYP-D4 in C-PCM water, in PySCF, 5 runs (19 atoms): 233 to 1,238 s each on 8 vCPUs (AMD EPYC, Intel Xeon).", "relaxation of the lowest candidates by B3LYP-D4 in C-PCM water, in PySCF, 5 runs (19 atoms): 197 to 348 s each on 8 vCPUs (AMD EPYC).", "vibrations by B3LYP-D4 in C-PCM water, in PySCF, 7 runs (19 atoms): 199 to 290 s each on 16 vCPUs (AMD EPYC, Intel Xeon).", "def2-TZVPD single points in PySCF, in four functionals in SMD water, and in ωB97M-V also in C-PCM and a vacuum, 16 runs (2 to 19 atoms): 11 to 419 s each on 4 vCPUs (AMD EPYC, Intel Xeon).", "search by a learned potential (OrbMol-v2) plus a model of solvation, 4 runs (2 to 8 atoms): 11 to 22 s each on 4 vCPUs (AMD EPYC, Intel Xeon).", "relaxation of the lowest candidates by B3LYP-D4 in C-PCM water, in PySCF, 9 runs (2 to 11 atoms): 12 to 117 s each on 4 vCPUs (AMD EPYC, Intel Xeon).", "vibrations by B3LYP-D4 in C-PCM water, in PySCF, 6 runs (2 to 11 atoms): 7 to 113 s each on 4 vCPUs (AMD EPYC, Intel Xeon)."]}